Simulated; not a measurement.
{"material": "amorphous SiO₂/largely crystalline HfO₂ with an oxide layer of 50% Po and 50% Ti", "family": "dipole layers between amorphous silica and largely crystalline hafnia", "design": {"dopant": "Po", "codopant": "Ti", "share": 50}, "added_cations_1e14_per_cm2": {"Po": 3.63, "Ti": 3.63}, "method": "Learned potentials made this structure. NEP89 quenched the two films, and PET-MAD relaxed them, and then, with every mass set to 25 u, melted the middle of the stack at 5000 K, held it at 3200 K for 4.5 ps, cooled it to 1400 K in 9 ps and then to 100 K, and relaxed it. r²SCAN at 500 eV (PAW, Γ point, dipole correction) then relaxed it for up to 12 steps, towards 0.12 eV/Å. Atoms tagged 0 stayed where the potentials put them, and those tagged 2 moved as one body. The undoped stacks' and crystalline oxides' values were calculated beforehand in the DFT code, with the same PAW files. A threshold shift is the vacuum step of a blank, which is the same stack with a layer of HfO₂, less this stack's.", "check_against_measurements": "This method missed its check: for six elements, differences between mean shifts were 0.32 V off, where 0.25 was allowed and predicting no change gives 0.44. That supports a large change's direction, and not its size. The other quantities are unchecked. No measured shift was compared for Po. Measured with Ti alone, in other stacks: about +0.25 V for 1 nm of its oxide (Maeng et al., Applied Physics Letters 96, 082905, 2010).", "limits": "There is no silicon channel, gate metal or fixed charge, and the layer was put at the interface by hand. The potentials have no explicit long-range electrostatics. PET-MAD's energies favour large dipoles more than r²SCAN's do, so it probably exaggerates differences between layers. The slab's free faces can set its gap. The melt's height is fixed by an assumed volume for each oxide, which the added thickness mostly repeats.", "note": "This is one small glass. Its step scatters from glass to glass by 0.6 to 1.2 V, depending on the layer, so only the mean of many is a prediction. A state's shares are as the DFT code divides it among the atoms, and another division would give other shares.", "zero_of_the_shifts": "The blank only adds HfO₂ to HfO₂, which should shift nothing, yet its vacuum step lies 0.26 ± 0.05 V from that of the stack with no layer, for an unknown cause. So the zero of these shifts is unsure by about that much, and those from the blank were mostly more negative than the measured ones.", "threshold_shift_of_all_cells_V": {"mean": -0.823, "standard_error": 0.069, "cells": 125, "mean_from_the_stack_with_no_layer": -0.55}, "r2SCAN": {"vacuum_step_hafnia_less_silica_eV": -1.109, "slab_gap_eV": 2.778, "highest_filled_state_shares": {"O": 0.93, "Si": 0.0, "Hf": 0.04, "Po": 0.03, "Ti": 0.0}, "lowest_empty_state_shares": {"O": 0.21, "Si": 0.0, "Hf": 0.03, "Po": 0.04, "Ti": 0.72}, "threshold_shift_V": 0.561, "largest_force_left_eV_per_angstrom": 0.102, "dopants": {"Po": {"effective_coordination_number": 4.09, "oxygen_bond_angstrom": 2.111, "share_of_its_oxygens_on_Si": 0.31, "share_of_its_oxygens_on_Hf": 0.56}, "Ti": {"effective_coordination_number": 4.58, "oxygen_bond_angstrom": 1.885, "share_of_its_oxygens_on_Si": 0.33, "share_of_its_oxygens_on_Hf": 0.6}}, "Si_O_Si_bridges": 40, "oxygens_on_one_Si": 16, "O_O_bonds": 0}, "structure_from_the_learned_potentials": {"cell_angstrom": [10.5, 10.5, 29.0], "elements": "O O Si Si O O O O O Si O O O Si Si Si O O Si O Si O O Si O Si O Si O O O O O O O Si Si O Si O Si Si Si O O O Si Si O Si O O O O Si O O Si O O O O O O Si O O O O O Si O Hf O O O O Hf Hf Hf O O O O O Hf O Hf O Hf O O O O Hf Hf O O Hf O O O Hf Hf Hf O O O O Hf O O Hf O O Hf Hf O O O O O O O O Hf O Hf O O O O Hf O O O Hf Hf O Hf O O Hf O O O O Po Po Ti O O O O O O O Ti O Po O O O Ti Po O Ti O", "tags": "010111000101001111101011001110110110000000100001010000011011101101010011221212221111212121112222121211121222112221121122122111121112122122211212111111111111111111111111", "positions_angstrom": [[4.548, 9.423, 6.089], [9.859, 3.464, 9.176], [1.286, 8.733, 8.698], [0.715, 2.614, 9.513], [1.136, 4.624, 16.109], [3.267, 0.878, 10.371], [8.358, 1.677, 8.26], [8.595, 7.397, 7.553], [8.01, 4.345, 7.365], [4.708, 6.306, 10.054], [7.079, 8.586, 5.6], [0.719, 1.581, 10.783], [4.397, 6.359, 8.476], [4.321, 5.8, 6.98], [5.684, 8.29, 11.976], [1.901, 5.337, 14.868], [8.862, 8.748, 9.8], [4.465, 1.732, 13.504], [9.798, 6.145, 11.397], [0.946, 1.65, 8.242], [9.35, 7.415, 8.98], [2.76, 8.645, 8.011], [5.854, 1.152, 9.448], [5.937, 3.889, 11.232], [8.089, 6.135, 5.374], [7.242, 4.876, 6.02], [7.288, 8.064, 11.875], [4.351, 1.79, 9.596], [5.512, 9.872, 12.405], [6.336, 0.711, 5.118], [5.064, 7.811, 10.539], [3.336, 5.77, 10.735], [6.229, 2.314, 7.157], [8.869, 5.269, 12.44], [2.539, 3.802, 12.272], [0.662, 1.818, 6.631], [0.393, 9.435, 6.024], [3.767, 2.085, 8.091], [6.037, 2.273, 5.559], [2.039, 2.406, 6.055], [8.977, 3.139, 7.829], [6.831, 1.205, 8.158], [1.834, 0.34, 10.971], [0.237, 0.528, 5.725], [6.647, 10.227, 7.537], [4.456, 2.57, 5.419], [3.451, 2.866, 6.674], [8.684, 8.759, 11.435], [1.895, 8.942, 5.582], [2.143, 4.725, 10.982], [9.952, 2.892, 6.546], [6.951, 3.549, 5.048], [3.434, 4.455, 6.956], [9.718, 8.455, 5.43], [8.378, 7.651, 5.966], [4.685, 3.078, 10.54], [1.897, 3.7, 9.739], [3.227, 8.516, 6.437], [8.79, 10.252, 12.019], [0.756, 5.513, 11.196], [1.868, 10.391, 12.507], [3.613, 6.975, 6.109], [7.268, 2.963, 11.365], [5.964, 5.29, 10.395], [6.135, 9.835, 6.039], [9.008, 6.16, 9.966], [0.512, 7.299, 8.875], [9.832, 7.688, 11.959], [0.296, 9.447, 7.637], [5.799, 5.492, 6.414], [5.868, 4.834, 16.739], [1.385, 9.563, 10.068], [1.446, 0.106, 22.422], [5.281, 8.86, 21.943], [6.652, 3.536, 20.256], [0.077, 0.109, 23.895], [6.455, 6.957, 20.207], [9.283, 1.855, 23.523], [1.445, 7.106, 22.421], [9.283, 8.854, 23.525], [2.635, 6.738, 14.929], [5.903, 9.363, 17.95], [3.776, 8.348, 16.76], [3.868, 9.964, 14.773], [5.326, 7.109, 23.901], [3.92, 10.444, 17.015], [8.138, 0.105, 23.951], [5.165, 5.098, 19.678], [2.558, 1.856, 22.139], [8.32, 6.708, 18.637], [6.197, 8.943, 15.004], [0.13, 9.686, 18.074], [0.078, 7.108, 23.896], [8.137, 3.606, 23.95], [4.03, 8.854, 23.526], [6.694, 7.106, 22.427], [5.78, 0.728, 16.123], [0.03, 5.361, 21.938], [10.386, 0.788, 16.925], [7.806, 1.856, 22.139], [3.166, 4.222, 14.854], [6.716, 2.044, 18.187], [2.64, 3.604, 17.025], [1.445, 3.606, 22.422], [5.334, 8.7, 19.76], [8.137, 7.105, 23.952], [5.326, 0.108, 23.9], [7.806, 5.357, 22.138], [2.16, 5.123, 18.477], [2.193, 1.91, 19.742], [7.808, 8.855, 22.139], [5.326, 3.608, 23.902], [4.03, 5.355, 23.528], [1.237, 3.529, 20.366], [9.178, 1.044, 19.584], [4.031, 1.854, 23.528], [5.441, 1.865, 19.79], [1.31, 2.223, 17.964], [0.031, 8.86, 21.939], [5.28, 5.36, 21.944], [8.649, 8.35, 19.639], [0.077, 3.607, 23.894], [2.885, 3.606, 23.95], [6.672, 5.322, 18.111], [9.02, 2.488, 17.174], [8.443, 2.789, 19.068], [1.372, 0.208, 20.335], [6.695, 0.105, 22.428], [3.357, 1.904, 16.23], [9.099, 4.621, 19.482], [10.205, 6.481, 18.227], [2.886, 0.105, 23.95], [4.492, 7.568, 15.005], [0.03, 1.86, 21.937], [2.559, 8.856, 22.135], [6.171, 0.05, 20.338], [9.282, 5.356, 23.524], [6.694, 3.606, 22.427], [5.279, 1.861, 21.944], [0.533, 5.344, 19.68], [7.194, 1.258, 14.078], [2.885, 7.105, 23.949], [9.978, 9.761, 19.884], [2.558, 5.356, 22.137], [1.374, 7.119, 20.288], [3.872, 1.199, 18.724], [5.529, 6.048, 15.745], [9.274, 5.111, 14.422], [2.093, 0.817, 14.461], [7.124, 9.251, 16.561], [4.16, 6.837, 19.295], [7.9, 7.688, 16.944], [4.935, 7.411, 13.083], [9.069, 3.181, 14.293], [3.469, 9.248, 19.091], [0.691, 5.378, 13.767], [5.431, 4.276, 12.742], [5.474, 0.199, 14.021], [8.37, 0.156, 16.512], [8.53, 1.77, 12.65], [4.018, 3.385, 20.019], [6.647, 3.629, 15.974], [0.038, 0.923, 14.915], [7.247, 1.862, 16.331], [2.456, 7.54, 18.342], [1.865, 10.396, 16.351], [3.967, 3.447, 13.338], [4.526, 4.346, 17.562]]}, "structure_after_r2SCAN": {"cell_angstrom": [10.5, 10.5, 29.0], "elements": "O O Si Si O O O O O Si O O O Si Si Si O O Si O Si O O Si O Si O Si O O O O O O O Si Si O Si O Si Si Si O O O Si Si O Si O O O O Si O O Si O O O O O O Si O O O O O Si O Hf O O O O Hf Hf Hf O O O O O Hf O Hf O Hf O O O O Hf Hf O O Hf O O O Hf Hf Hf O O O O Hf O O Hf O O Hf Hf O O O O O O O O Hf O Hf O O O O Hf O O O Hf Hf O Hf O O Hf O O O O Po Po Ti O O O O O O O Ti O Po O O O Ti Po O Ti O", "tags": "010111000101001111101011001110110110000000100001010000011011101101010011221212221111212121112222121211121222112221121122122111121112122122211212111111111111111111111111", "positions_angstrom": [[4.548, 9.423, 6.089], [9.844, 3.464, 9.179], [1.286, 8.733, 8.698], [0.705, 2.623, 9.501], [0.884, 4.713, 16.03], [3.252, 0.877, 10.37], [8.358, 1.677, 8.26], [8.595, 7.397, 7.553], [8.01, 4.345, 7.365], [4.659, 6.33, 10.058], [7.079, 8.586, 5.6], [0.712, 1.604, 10.773], [4.397, 6.359, 8.476], [4.321, 5.8, 6.98], [5.597, 8.334, 11.958], [1.69, 5.411, 14.799], [8.847, 8.763, 9.799], [4.238, 1.768, 13.502], [9.711, 6.153, 11.372], [0.946, 1.65, 8.242], [9.346, 7.436, 8.974], [2.76, 8.645, 8.011], [5.85, 1.161, 9.451], [5.861, 3.897, 11.255], [8.089, 6.135, 5.374], [7.242, 4.876, 6.02], [7.202, 8.122, 11.865], [4.34, 1.783, 9.592], [5.392, 9.914, 12.393], [6.336, 0.711, 5.118], [4.994, 7.846, 10.519], [3.262, 5.818, 10.717], [6.229, 2.314, 7.157], [8.73, 5.284, 12.372], [2.448, 3.847, 12.241], [0.662, 1.818, 6.631], [0.393, 9.435, 6.024], [3.767, 2.085, 8.091], [6.037, 2.273, 5.559], [2.039, 2.406, 6.055], [8.977, 3.139, 7.829], [6.831, 1.205, 8.158], [1.81, 0.351, 10.958], [0.237, 0.528, 5.725], [6.647, 10.227, 7.537], [4.456, 2.57, 5.419], [3.451, 2.866, 6.674], [8.62, 8.783, 11.43], [1.895, 8.942, 5.582], [2.072, 4.765, 10.938], [9.952, 2.892, 6.546], [6.951, 3.549, 5.048], [3.434, 4.455, 6.956], [9.718, 8.455, 5.43], [8.378, 7.651, 5.966], [4.637, 3.087, 10.524], [1.874, 3.728, 9.701], [3.227, 8.516, 6.437], [8.727, 10.278, 12.018], [0.671, 5.515, 11.166], [1.8, 10.421, 12.493], [3.613, 6.975, 6.109], [7.182, 2.96, 11.418], [5.896, 5.314, 10.448], [6.135, 9.835, 6.039], [8.959, 6.179, 9.929], [0.512, 7.299, 8.875], [9.736, 7.683, 11.97], [0.296, 9.447, 7.637], [5.799, 5.492, 6.414], [5.592, 4.895, 16.673], [1.371, 9.568, 10.061], [1.115, 0.182, 22.337], [4.95, 8.936, 21.858], [6.339, 3.611, 20.167], [-0.254, 0.186, 23.81], [6.151, 7.034, 20.111], [8.952, 1.932, 23.437], [1.114, 7.182, 22.336], [8.952, 8.93, 23.44], [2.403, 6.824, 14.841], [5.635, 9.43, 17.888], [3.54, 8.378, 16.712], [3.654, 10.001, 14.713], [4.995, 7.185, 23.816], [3.666, 10.472, 16.977], [7.806, 0.182, 23.865], [4.851, 5.168, 19.6], [2.226, 1.932, 22.053], [8.034, 6.752, 18.566], [5.974, 9.018, 14.984], [-0.132, 9.727, 17.998], [-0.253, 7.185, 23.81], [7.806, 3.683, 23.864], [3.699, 8.931, 23.441], [6.363, 7.182, 22.342], [5.489, 0.81, 16.066], [-0.301, 5.438, 21.852], [10.117, 0.85, 16.875], [7.474, 1.932, 22.053], [2.947, 4.301, 14.827], [6.433, 2.104, 18.127], [2.353, 3.672, 16.963], [1.114, 3.682, 22.336], [5.026, 8.761, 19.692], [7.806, 7.181, 23.866], [4.995, 0.184, 23.814], [7.475, 5.433, 22.052], [1.875, 5.201, 18.392], [1.898, 1.983, 19.679], [7.477, 8.932, 22.054], [4.995, 3.684, 23.816], [3.698, 5.432, 23.442], [0.912, 3.593, 20.272], [8.901, 1.09, 19.471], [3.699, 1.931, 23.442], [5.137, 1.932, 19.717], [1.017, 2.276, 17.883], [-0.3, 8.936, 21.853], [4.948, 5.437, 21.858], [8.351, 8.413, 19.537], [-0.254, 3.684, 23.808], [2.554, 3.683, 23.864], [6.384, 5.389, 18.04], [8.732, 2.563, 17.119], [8.151, 2.854, 19.012], [1.071, 0.286, 20.252], [6.364, 0.181, 22.342], [3.039, 1.956, 16.132], [8.8, 4.693, 19.397], [9.923, 6.535, 18.126], [2.554, 0.182, 23.864], [4.257, 7.646, 14.944], [-0.301, 1.937, 21.851], [2.228, 8.932, 22.05], [5.849, 0.122, 20.251], [8.951, 5.432, 23.438], [6.363, 3.683, 22.342], [4.948, 1.938, 21.858], [0.242, 5.418, 19.593], [7.004, 1.305, 14.066], [2.553, 7.182, 23.863], [9.695, 9.807, 19.803], [2.227, 5.432, 22.051], [1.061, 7.221, 20.172], [3.576, 1.265, 18.644], [5.261, 6.108, 15.679], [9.095, 5.176, 14.343], [1.893, 0.848, 14.452], [6.892, 9.286, 16.541], [3.838, 6.902, 19.245], [7.644, 7.702, 16.852], [4.828, 7.452, 13.052], [8.912, 3.259, 14.264], [3.175, 9.321, 18.999], [0.488, 5.437, 13.7], [5.326, 4.276, 12.763], [5.28, 0.243, 14.005], [8.1, 0.221, 16.478], [8.409, 1.777, 12.699], [3.695, 3.45, 19.929], [6.374, 3.69, 15.909], [-0.185, 1.01, 14.873], [6.972, 1.921, 16.296], [2.153, 7.612, 18.266], [1.628, 10.386, 16.302], [3.833, 3.503, 13.354], [4.247, 4.403, 17.484]]}, "run_times": ["melt and quench of 2 cells with the learned potential PET-MAD, 64 runs (168 atoms): 2,137 to 4,847 s each on 4 vCPUs (AMD EPYC, Intel Xeon).", "r²SCAN relaxation, 127 runs (168 atoms): 443 to 2,405 s each on 16 vCPUs (AMD EPYC, Intel Xeon).", "HSE06 single point, 4 runs (168 atoms): 873 to 1,854 s each on 16 vCPUs (AMD EPYC, Intel Xeon)."]}